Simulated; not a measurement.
{"formula": "Zr3Mn8Al", "space_group": "P3m1", "property": "relaxed structure and formation energy", "method": {"name": "r²SCAN", "program": "dft", "known_error": "On magnetic metals in our tests, it missed measured formation enthalpies by 0.08 eV per atom and volumes by 2% on average. Its competing phases and elements may have used any of our builds. Put on one zero, their energies agreed within 0.13 meV per atom in nine of ten, but about one magnetic run in fifty ended in another state."}, "notes": ["The hull is built from a list of measured and predicted phases of these elements, in the same method. Most of those were relaxed by a learned potential and then loosely by DFT, which in a few left the potential's cell as it was.", "In our tests the cohesive energies of 22 transition metals missed by 0.4 eV per atom on average, and a compound carries its elements' errors in proportion.", "The states at the Fermi level are averaged over about 0.1 eV.", "A label such as Zr1 counts that element's sites, in the structure's order.", "The formation energy is relative to ω-Zr (lower in r²SCAN than its usual form), antiferromagnetic δ-Mn (lower in r²SCAN than its usual form) and fcc Al.", "A non-collinear magnetic order, of which none was calculated, may be lower.", "r²SCAN can give a metal moments that are too large, or that the real one lacks, and can choose the wrong order.", "r²SCAN's large moments on Mn made several metals' volumes over 5% too large in our tests."], "caution": "Some of these results are doubtful; see the notes after them.", "values": {"formation_energy_eV_per_atom": -0.156, "energy_above_hull_meV_per_atom": 38, "cohesive_energy_eV_per_atom": 4.03, "band_gap_eV": 0.0, "states_at_fermi_level_per_eV_per_atom": 0.66, "unenhanced_sommerfeld_coefficient_mJ_per_K2_per_mol_of_atoms": 1.55, "density_g_per_cm3": 6.47, "volume_Å3_per_atom": 15.84, "magnetic_order": "antiferromagnetic", "kind_of_order_is_decided_in_this_method": true, "net_moment_μB_per_formula_unit": 0.0, "dimensions_of_bonding": 3, "is_polar": true, "nearest_neighbours_Å": {"Mn–Mn": 2.51, "Mn–Al": 2.91, "Zr–Mn": 2.94}, "neighbours": {"Zr1": "12 Mn (3 at 2.94, 6 at 3.00 and 3 at 3.03 Å), 1 Zr at 2.99 Å and 3 Al at 3.15 Å", "Zr2": "12 Mn (6 at 2.97, 3 at 3.04 and 3 at 3.05 Å) and 4 Zr (1 at 2.99 and 3 at 3.23 Å)", "Zr3": "12 Mn (6 at 2.95, 3 at 3.06 and 3 at 3.08 Å), 1 Al at 2.98 Å and 3 Zr at 3.23 Å", "Mn1": "6 Mn (3 at 2.56 and 3 at 2.60 Å) and 6 Zr (3 at 3.04 and 3 at 3.06 Å) [icosahedron]", "Mn2": "6 Mn (3 at 2.54 and 3 at 2.56 Å), 3 Al at 3.02 Å and 3 Zr at 3.03 Å [icosahedron]", "Mn3": "6 Mn (2 at 2.51, 2 at 2.56 and 2 at 2.65 Å), 1 Al at 2.91 Å and 5 Zr (2 at 2.97, 2 at 3.00 and 1 at 3.08 Å) [icosahedron]", "Mn4": "6 Mn at 2.52 to 2.65 Å, 4 Zr (1 at 2.94, 2 at 2.95 and 1 at 3.05 Å) and 2 Al at 3.01 Å [icosahedron]", "Al": "12 Mn (3 at 2.91, 6 at 3.01 and 3 at 3.02 Å) and 4 Zr (1 at 2.98 and 3 at 3.15 Å)"}, "lowest_mixture_of_other_formulas": [{"formula": "ZrMn2", "space_group": "P6_3/mmc", "share_of_atoms": 0.5, "formation_energy_eV_per_atom": -0.171, "structure_is_from": "the Materials Project"}, {"formula": "ZrMnAl", "space_group": "Cmcm", "share_of_atoms": 0.25, "formation_energy_eV_per_atom": -0.431, "structure_is_from": "our own calculations"}, {"formula": "Mn", "share_of_atoms": 0.25}], "energy_above_that_mixture_meV_per_atom": 38}, "structure": {"cell": {"a": 5.165, "c": 8.228}, "sites": [["Zr", "1a", 0, 0, 0], ["Zr", "1a", 0, 0, 0.363], ["Zr", "1b", "1/3", "2/3", 0.5154], ["Mn", "1c", "2/3", "1/3", 0.4338], ["Mn", "1c", "2/3", "1/3", 0.9352], ["Mn", "3d", 0.4954, 0.5046, 0.1846], ["Mn", "3d", 0.8377, 0.1623, 0.6894], ["Al", "1b", "1/3", "2/3", 0.8782]], "relaxed_in": "r²SCAN", "before_relaxation": {"source": "a calculated one from the Materials Project", "space_group": "P3m1", "cell": {"a": 5.241, "c": 8.285}, "sites": [["Zr", "1a", 0, 0, 0], ["Zr", "1a", 0, 0, 0.3747], ["Zr", "1b", "1/3", "2/3", 0.5131], ["Mn", "1c", "2/3", "1/3", 0.4393], ["Mn", "1c", "2/3", "1/3", 0.9414], ["Mn", "3d", 0.4982, 0.5018, 0.184], ["Mn", "3d", 0.8346, 0.1654, 0.6976], ["Al", "1b", "1/3", "2/3", 0.8864]]}}, "notes_on_the_results": {"notes": ["DFT reaches this structure both by itself and after a learned potential has taken the relaxation's first steps. No distortion of lower symmetry was looked for, except any that an order of spins or orbitals brings, so the crystal may be unstable against one.", "Another structure of this formula, one built by analogy with a form of Zr₃Fe₈Al, in space group R3m, lies 36 meV per atom above the crystal.", "In its magnetic order, a distortion strains the crystal by up to 1.3% and shifts atoms by up to 0.07 Å, which is averaged out in the structure that is given."]}, "run_times": {"relaxation_and_ground_state": ["The learned potential PET-OMat, first guess at the structure, which DFT may not use (12 atoms): 9 s on 4 vCPUs (AMD EPYC).", "r²SCAN single point, 8 runs (spin-polarised): from 57 s (12 atoms, 288 k-points, light settings) to 7.4 min (12 atoms, 320 k-points, light settings) on 4 vCPUs, summing to 26 min.", "r²SCAN single point, 6 runs (12 atoms, spin-polarised, light settings): from 31 s (288 k-points) to 5.0 min (320 k-points) on 16 vCPUs, summing to 18 min.", "r²SCAN single point (24 atoms, 192 k-points, spin-polarised, light settings): 90 s on one H100 GPU.", "r²SCAN relaxation, 13 runs (12 atoms, spin-polarised): from 49 s (240 k-points, 4 steps) to 6.8 min (288 k-points, 8 steps) on 4 vCPUs, summing to 37 min.", "r²SCAN relaxation, 9 runs (spin-polarised): from 20 s (12 atoms, 240 k-points, 6 steps) to 2.8 min (24 atoms, 128 k-points, 9 steps) on 16 vCPUs, summing to 13 min.", "r²SCAN relaxation, 6 runs (spin-polarised): from 4 s (12 atoms, 216 k-points, 2 steps) to 10 s (24 atoms, 128 k-points, 8 steps) on one H100 GPU, summing to 37 s.", "r²SCAN single point, 77 runs: from 12 s (12 atoms, 320 k-points, light settings) to 6.1 min (24 atoms, 144 k-points, spin-polarised, light settings) on 4 vCPUs, summing to 94 min.", "r²SCAN single point, 7 runs (spin-polarised): from 4 s (12 atoms, 288 k-points, light settings) to 9 s (24 atoms, 300 k-points) on one H100 GPU, summing to 36 s.", "r²SCAN single point, 35 runs (spin-polarised): from 8 s (12 atoms, 288 k-points, light settings) to 1.8 min (24 atoms, 224 k-points) on 16 vCPUs, summing to 23 min.", "r²SCAN single point, with its SCF unconverged, 4 runs (spin-polarised, light settings): from 5.3 min to 16 min (both of those: 12 atoms, 320 k-points) on 4 vCPUs, summing to 47 min.", "r²SCAN single point with band energies (24 atoms, 224 k-points, bands at 191 k-points, spin-polarised): 6.0 min on 16 vCPUs (AMD EPYC).", "Together these used 30 vCPU-hours and 2.7 min of an H100."]}}